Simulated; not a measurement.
{"formula": "Ca2FeSn2", "space_group": "C2/m", "property": "relaxed structure and formation energy", "method": {"name": "r²SCAN", "program": "dft", "known_error": "On magnetic metals in our tests, it missed measured formation enthalpies by 0.08 eV per atom and volumes by 2% on average. Its competing phases and elements may have used any of our builds. Put on one zero, their energies agreed within 0.13 meV per atom in nine of ten, but about one magnetic run in fifty ended in another state."}, "notes": ["The values with spin–orbit coupling rest on a further run, with no atom moved and the spins started along c. All the others leave it out.", "The hull is built from a list of measured and predicted phases of these elements, in the same method. Most of those were relaxed by a learned potential and then loosely by DFT, which in a few left the potential's cell as it was.", "In our tests the cohesive energies of 22 transition metals missed by 0.4 eV per atom on average, and a compound carries its elements' errors in proportion.", "A label such as Ca1 counts that element's sites, in the structure's order.", "Our list of phases has no other structure of this formula, so none was compared.", "r²SCAN puts the magnetic metals Cr, Fe and Co too low in energy beside many of their compounds, so one that has been made can seem unstable, most of all where that element is among its competing phases. In our tests, the formation energies of CoSb, Co₂P, Zr₂Co, HfCo₂, FeGe, FeSi and Cr₃Si lay about 0.1 to 0.2 eV per atom above measured ones, but those of Pt's alloys with Cr or Fe (CrPt₃, FePt, FePt₃ and Fe₃Pt) lay about as far below. r²SCAN puts grey tin, the reference for Sn, about 0.1 eV per atom too far below white tin, the metal (against the real difference in Mehl et al., arXiv:2010.07168). So a metal's formation energy can be about 0.1 eV too high for each Sn atom, as our fit to measured intermetallics also finds, with a wide scatter. That changes its energy above the hull only where elemental Sn is a competing phase.", "A non-collinear magnetic order, of which none was calculated, may be lower.", "r²SCAN can give a metal moments that are too large, or that the real one lacks, and can choose the wrong order."], "caution": "Some of these results are doubtful; see the notes after them.", "structure": {"cell": {"a": 11.369, "b": 4.691, "c": 11.091, "beta": 118.74}, "sites": [["Ca", "4i", 0.002, 0, 0.3333], ["Ca", "4i", 0.1825, 0, 0.1037], ["Fe", "4i", 0.2795, 0, 0.6387], ["Sn", "4i", 0.345, 0, 0.4299], ["Sn", "4i", 0.4851, 0, 0.1257]], "relaxed_in": "r²SCAN", "before_relaxation": {"source": "a guess, made by putting other elements into a known structure and scaling its cell", "space_group": "C2/m", "cell": {"a": 11.134, "b": 4.557, "c": 11.003, "beta": 117.86}, "sites": [["Ca", "4i", 0.0001, 0, 0.3339], ["Ca", "4i", 0.1865, 0, 0.1098], ["Fe", "4i", 0.2786, 0, 0.6496], ["Sn", "4i", 0.3369, 0, 0.4392], ["Sn", "4i", 0.4873, 0, 0.1282]]}}, "values": {"formation_energy_eV_per_atom": -0.45, "energy_above_hull_meV_per_atom": 149, "cohesive_energy_eV_per_atom": 3.52, "band_gap_eV": 0.0, "states_at_fermi_level_per_eV_per_atom": 0.23, "unenhanced_sommerfeld_coefficient_mJ_per_K2_per_mol_of_atoms": 0.54, "density_g_per_cm3": 4.78, "volume_Å3_per_atom": 25.93, "magnetic_order": "antiferromagnetic", "kind_of_order_is_decided_in_this_method": true, "net_moment_μB_per_formula_unit": 0.0, "formation_energy_with_spin_orbit_eV_per_atom": -0.452, "band_gap_with_spin_orbit_eV": 0.0, "states_at_fermi_level_with_spin_orbit_per_eV_per_atom": 0.23, "dimensions_of_bonding": 3, "is_polar": false, "nearest_neighbours_Å": {"Fe–Sn": 2.65, "Ca–Sn": 3.17}, "neighbours": {"Ca1": "7 Sn at 3.23 to 3.51 Å, 4 Fe (2 at 3.32, 1 at 3.34 and 1 at 3.36 Å) and 4 Ca (1 at 3.72, 1 at 3.97 and 2 at 4.04 Å)", "Ca2": "6 Sn (1 at 3.17, 2 at 3.31 and 3 at 3.33 Å), 2 Fe at 3.56 Å and 6 Ca at 3.65 to 4.07 Å", "Fe": "4 Sn (2 at 2.65, 1 at 2.70 and 1 at 2.75 Å) and 6 Ca at 3.32 to 3.56 Å", "Sn1": "3 Fe (2 at 2.65 and 1 at 2.75 Å), 1 Sn at 3.09 Å and 6 Ca at 3.17 to 3.51 Å", "Sn2": "1 Fe at 2.70 Å, 1 Sn at 2.97 Å and 7 Ca (2 at 3.23, 2 at 3.31 and 3 at 3.33 Å)"}, "shortest_distances_of_other_pairs_Å": {"Fe–Fe": 3.66}, "lowest_mixture_of_other_formulas": [{"formula": "CaSn", "space_group": "Cmcm", "share_of_atoms": 0.8, "formation_energy_eV_per_atom": -0.75, "structure_is_from": "the Materials Project"}, {"formula": "Fe", "share_of_atoms": 0.2}], "energy_above_that_mixture_meV_per_atom": 149}, "notes_on_the_results": {"notes": ["DFT reaches this structure both by itself and after a learned potential has taken the relaxation's first steps. No distortion of lower symmetry was looked for, except any that an order of spins or orbitals brings, so the crystal may be unstable against one.", "The states at the Fermi level are averaged over about 0.1 eV. Its bands overlap so little that this average may be what gives it most of them, so they and the Sommerfeld coefficient are only rough.", "The formation energy is relative to fcc Ca, ferromagnetic bcc Fe and grey Sn.", "In its magnetic order, a distortion strains the crystal by up to 0.3% and shifts atoms by up to 0.02 Å, which is averaged out in the structure that is given.", "It has no gap, as the valence and conduction bands overlap, by at least 0.17 eV.", "With spin–orbit coupling it has no gap, as the valence and conduction bands overlap by at least 0.17 eV. Without it there is none, as they overlap by at least 0.17 eV. The two overlaps come from different k-points, so a change in them needn't all be the coupling's."]}, "run_times": {"relaxation_and_ground_state": ["The learned potential PET-OMat, first guess at the structure, which DFT may not use (10 atoms): 9 s on 4 vCPUs (AMD EPYC).", "r²SCAN single point, 3 runs (10 atoms): from 18 s (196 k-points, light settings) to 20 s (40 k-points, spin-polarised) on 4 vCPUs (AMD EPYC), summing to 57 s.", "r²SCAN single point, 21 runs (spin-polarised): from 13 s (10 atoms, 196 k-points, light settings) to 54 s (40 atoms, 60 k-points, light settings) on 16 vCPUs (AMD EPYC), summing to 8.6 min.", "r²SCAN relaxation, 3 runs (spin-polarised): from 16 s (10 atoms, 64 k-points, 5 steps) to 44 s (20 atoms, 72 k-points, 5 steps) on 16 vCPUs (AMD EPYC), summing to 94 s.", "r²SCAN single point with band energies, 2 runs (20 atoms, 192 k-points, spin-polarised): 85 s (bands at 37 k-points) and 2.2 min (bands at 250 k-points) on 16 vCPUs (AMD EPYC).", "r²SCAN single point with density of states (20 atoms, 45 k-points, 360-point k-mesh for the density of states, spin-polarised): 50 s on 16 vCPUs (AMD EPYC).", "r²SCAN+SOC single point with density of states (20 atoms, 45 k-points, 360-point k-mesh for the density of states): 4.5 min on 16 vCPUs (AMD EPYC).", "r²SCAN+SOC single point with band energies (20 atoms, 45 k-points, bands at 13 k-points): 1.8 min on 16 vCPUs (AMD EPYC).", "Together these used 5.6 vCPU-hours."]}}